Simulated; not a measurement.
{"formula": "Ba2YAg3Bi4", "space_group": "P-4m2", "property": "plasma frequency and Fermi velocity", "method": {"name": "r²SCAN+rVV10", "program": "The DFT code and BoltzTraP2 26.3.1", "known_error": "In our tests on 28 metals, its plasma frequencies missed the measured ones by 13% in the median and were mostly too high, most of all in the magnets Fe and FeSn, at 1.7 and 2.6 times the measured."}, "notes": ["BoltzTraP2 interpolated the bands from 1140 irreducible k-points. The sums over the Fermi surface are at 300 K, without spin–orbit coupling. The plasma frequency is Drude's, unscreened. All electrons are taken to have one mean free path λ, which isn't calculated. Correlations that make electrons heavier are left out."], "values": {"plasma_frequency_eV": 3.41, "rms_fermi_velocity_1e5_m_per_s": 5.36, "resistivity_times_mean_free_path_1e-16_ohm_m2": 31.7, "lowest_plasma_frequency_eV": 1.14, "highest_plasma_frequency_eV": 4.09, "resistivity_times_mean_free_path_along_best_axis_1e-16_ohm_m2": 23.9, "resistivity_times_mean_free_path_along_worst_axis_1e-16_ohm_m2": 91.1}, "structure": {"cell": {"a": 5.009, "c": 12.229}, "sites": [["Ba", "2g", 0, 0.5, 0.2763], ["Y", "1a", 0, 0, 0], ["Ag", "1b", 0.5, 0.5, 0], ["Ag", "2g", 0, 0.5, 0.6239], ["Bi", "1c", 0.5, 0.5, 0.5], ["Bi", "1d", 0, 0, 0.5], ["Bi", "2g", 0, 0.5, 0.8564]], "relaxed_in": "r²SCAN+rVV10", "starting_structure": "a calculated one from the Alexandria database"}, "ground_state": {"method": "r²SCAN+rVV10", "program": "dft", "energy_above_hull_meV_per_atom": 107, "magnetic_order": "none"}, "notes_on_the_results": {"notes": ["The plasma frequency is 4.09 eV in the ab plane and 1.14 along c, with a root mean square of 3.41. On their own k-mesh, these sums have 0.47 states per eV and atom at the Fermi level.", "The resistivity times λ is 23.9 × 10⁻¹⁶ Ω m² in the ab plane and 91.1 along c, with a harmonic mean of 31.7."]}, "run_times": {"this_property": ["r²SCAN+rVV10 single point with band energies, 10 runs (10 atoms, 144 k-points): from 11 s (bands at 40 k-points) to 74 s (bands at 320 k-points) on 16 vCPUs, summing to 6.7 min.", "BoltzTraP2, band interpolation and Boltzmann transport, 5 runs (10 atoms, 4 bands): from 5 s (40 irreducible k-points) to 11 s (1,140 irreducible k-points) on 4 vCPUs (Intel Xeon), summing to 32 s.", "Together these used 1.8 vCPU-hours."]}}